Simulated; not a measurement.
{"formula": "Sn3S2Cl2", "space_group": "C2/m", "property": "Bader charges", "method": {"name": "r²SCAN+rVV10, with Bader's analysis of the density", "program": "our DFT code", "known_error": "In our tests on over 100 crystals, our DFT code's and VASP's mean charges of an element differed by 0.01 e in the median, and by about 0.3 e at most, in perchlorates, where our DFT code's match a calculation with all the electrons."}, "notes": ["Sites are numbered by element in the order of the structure's list, and are given only where an element's atoms differ by 0.05 e or more.", "A Bader charge is not an oxidation state: in a salt it's usually smaller, and in an alloy it also counts how the atoms share the space.", "Our own script averages the atoms' charges, and gives any maximum of the density on a bond between two like atoms of a non-metal or metalloid to those atoms.", "The values leave out spin–orbit coupling."], "caution": "The crystal's structure or ground state is in some doubt; see the notes after the results.", "structure": {"cell": {"a": 15.612, "b": 4.011, "c": 6.166, "beta": 103.43}, "sites": [["Sn", "2a", 0, 0, 0], ["Sn", "4i", 0.2459, 0, 0.7684], ["S", "4i", 0.1607, 0, 0.3441], ["Cl", "4i", 0.4216, 0, 0.2132]], "relaxed_in": "r²SCAN+rVV10", "starting_structure": "a calculated one from the Alexandria database"}, "values": {"mean_charges_e": {"Sn": 1.13, "S": -0.99, "Cl": -0.7}, "charges_of_unlike_sites_e": {"Sn1": 1.28, "Sn2": 1.05}, "mean_basin_volumes_Å3": {"Sn": 22.5, "S": 29.3, "Cl": 30.5}}, "ground_state": {"method": "r²SCAN+rVV10", "program": "our DFT code", "energy_above_hull_meV_per_atom": 55, "magnetic_order": "none"}, "notes_on_the_results": {"notes": ["The remaining notes are on the crystal's structure and ground state.", "At its size, the gap in r²SCAN+rVV10 is typically 20 to 40% too narrow, by our tests, and can be under half the real one."]}, "run_times": {"this_property": ["Our DFT code, r²SCAN+rVV10 single point with Bader charges (7 atoms, 200 k-points): 29 s on 4 vCPUs (Intel Xeon)."]}}